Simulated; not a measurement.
{"formula": "PdCu3Al2", "space_group": "C2/m", "property": "plasma frequency and Fermi velocity", "method": {"name": "r²SCAN", "program": "The DFT code and BoltzTraP2 26.3.1", "known_error": "In our tests on 28 metals, its plasma frequencies missed the measured ones by 13% in the median and were mostly too high, most of all in the magnets Fe and FeSn, at 1.7 and 2.6 times the measured."}, "notes": ["BoltzTraP2 interpolated the bands from 2678 irreducible k-points. The sums over the Fermi surface are at 300 K, without spin–orbit coupling. The plasma frequency is Drude's, unscreened. All electrons are taken to have one mean free path λ, which isn't calculated. Correlations that make electrons heavier are left out."], "values": {"plasma_frequency_eV": 6.53, "rms_fermi_velocity_1e5_m_per_s": 8.37, "resistivity_times_mean_free_path_1e-16_ohm_m2": 10.0, "lowest_plasma_frequency_eV": 5.73, "highest_plasma_frequency_eV": 7.13, "resistivity_times_mean_free_path_along_best_axis_1e-16_ohm_m2": 8.8, "resistivity_times_mean_free_path_along_worst_axis_1e-16_ohm_m2": 12.5}, "structure": {"cell": {"a": 11.666, "b": 3.737, "c": 8.074, "beta": 117.5}, "sites": [["Pd", "4i", 0.133, 0, 0.1134], ["Cu", "4i", 0.044, 0, 0.3819], ["Cu", "4i", 0.2857, 0, 0.6102], ["Cu", "4i", 0.3815, 0, 0.3842], ["Al", "4i", 0.2031, 0, 0.8497], ["Al", "4i", 0.4774, 0, 0.1505]], "relaxed_in": "r²SCAN", "starting_structure": "a calculated one from the Alexandria database"}, "ground_state": {"method": "r²SCAN", "program": "dft", "energy_above_hull_meV_per_atom": 108, "magnetic_order": "none"}, "notes_on_the_results": {"notes": ["The plasma frequency is 7.13 eV along b, 6.66 at 14° from a and 5.73 at 14° from the normal to the ab plane, with a root mean square of 6.53. On their own k-mesh, these sums have 0.30 states per eV and atom at the Fermi level.", "The resistivity times λ is 8.80 × 10⁻¹⁶ Ω m² along b, 9.43 at 13° from a and 12.5 at 13° from the normal to the ab plane, with a harmonic mean of 10.0."]}, "run_times": {"this_property": ["r²SCAN single point with band energies, 11 runs (12 atoms, 288 k-points): from 8 s (bands at 144 k-points) to 55 s (bands at 392 k-points) on 16 vCPUs, summing to 5.1 min.", "BoltzTraP2, band interpolation and Boltzmann transport, 4 runs (12 atoms, 6 bands): from 9 s (144 irreducible k-points) to 30 s (2,678 irreducible k-points) on 4 vCPUs (AMD EPYC), summing to 60 s.", "Together these used 86 vCPU-minutes."]}}